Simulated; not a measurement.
{"formula": "AgZn2AlTe4", "space_group": "I-42m", "property": "dielectric response", "method": {"name": "r²SCAN perturbation theory for the field, and r²SCAN+rVV10 finite displacements for the vibrations, at 0 K", "program": "dft", "known_error": "In our tests against measurements, in r²SCAN, electronic permittivities over 5, in transition metals' compounds, were typically 16% too high (12 crystals), and static ones under 20 in those compounds were 13% off (10, mostly measured at room temperature)."}, "notes": ["The indices and the reflectance, at normal incidence, hold well below the gap and above the vibrations, and the polarisability is by Clausius and Mossotti's relation. A single permittivity is a mean over directions, and the single index and the reflectance follow from the mean electronic permittivity. The principal indices are listed lowest first, and the birefringence is their spread.", "Tensors have x along a and y in the plane of a and b, and a Born tensor is that of the atom at its site's listed position, with a row for each direction of the field.", "The listed frequencies are harmonic, at Γ and transverse, with each degenerate set given once. Stability away from Γ wasn't calculated.", "The static permittivity is for a cell that keeps its shape, so it leaves out any part from a piezoelectric strain.", "The values leave out spin–orbit coupling.", "The remaining notes are on the crystal's structure and ground state.", "r²SCAN+rVV10 puts Cu's and Ag's filled d levels too high, so such a compound's gap is typically 0.6 to 1.1 eV too narrow, and can close.", "With spin–orbit coupling a gap in r²SCAN+rVV10 is usually too narrow, so it needn't be nearer the real one than the gap without."], "structure": {"cell": {"a": 6.202, "c": 12.132}, "sites": [["Ag", "2a", 0, 0, 0], ["Zn", "4d", 0, 0.5, 0.25], ["Al", "2b", 0, 0, 0.5], ["Te", "8i", 0.2405, 0.2405, 0.3718]], "relaxed_in": "r²SCAN+rVV10", "starting_structure": "a calculated one, made by putting other elements into a structure from the Materials Project or the Crystallography Open Database and relaxing it with the learned potential PET-OMat"}, "values": {"static_permittivity": 10.1, "electronic_permittivity": 7.82, "ionic_permittivity": 2.28, "refractive_index": 2.8, "principal_refractive_indices": [2.794, 2.798, 2.798], "birefringence": 0.005, "reflectance_below_the_gap": 0.224, "electronic_polarisability_Å3_per_formula_unit": 38.7, "static_permittivity_tensor": [[10.1, 0, 0], [0, 10.1, 0], [0, 0, 10.0]], "electronic_permittivity_tensor": [[7.83, 0, 0], [0, 7.83, 0], [0, 0, 7.8]], "born_charges_e": [{"site": "Ag", "mean": 0.97, "tensor": [[1.01, 0, 0], [0, 1.01, 0], [0, 0, 0.88]]}, {"site": "Zn", "mean": 2.09, "tensor": [[2.16, 0.08, 0], [-0.08, 2.16, 0], [0, 0, 1.95]]}, {"site": "Al", "mean": 2.41, "tensor": [[2.25, 0, 0], [0, 2.25, 0], [0, 0, 2.72]]}, {"site": "Te", "mean": -1.89, "tensor": [[-1.9, 0.16, 0.34], [0.16, -1.9, 0.34], [0.31, 0.31, -1.88]]}], "infrared_active_frequencies_cm-1": [42, 63, 77, 130, 143, 170, 174, 175, 306, 317], "permittivity_that_each_adds": [0.02, 0.0, 0.1, 0.24, 0.05, 0.0, 0.47, 0.81, 0.37, 0.21], "other_optical_frequencies_cm-1": [64, 128, 131, 148, 174], "highest_polar_longitudinal_frequency_cm-1": 330}, "ground_state": {"method": "r²SCAN+rVV10", "program": "dft", "energy_above_hull_meV_per_atom": 5, "magnetic_order": "none"}, "notes_on_the_results": {"notes": ["Of the 2.28 that the ions add to the mean permittivity, 0.81 comes from the vibration at 175 cm⁻¹ (kinetic energy 58% Zn and 42% Te), 0.47 from that at 174 cm⁻¹ (79% Zn and 21% Te) and 0.37 from that at 306 cm⁻¹ (88% Al and 12% Te). The lowest vibration that adds 0.1 or more is at 130 cm⁻¹ (48% Ag, 36% Te and 15% Zn), and adds 0.24. The polar vibrations' mean frequency, weighted by what each adds and taken over inverse squares, is 166 cm⁻¹. That leaves out those under 77 cm⁻¹, which together add only 0.03.", "The lowest optical vibration's kinetic energy is 46% Te, 35% Ag and 19% Zn, and the highest one's 88% Al and 11% Te."]}, "run_times": {"this_property": ["r²SCAN+rVV10 finite-difference Γ-point phonons with their ground state (8 atoms, 75 k-points): 2.6 min on 16 vCPUs (AMD EPYC).", "r²SCAN DFPT permittivity and Born charges with their ground state (8 atoms, 75 k-points, 672-point k-mesh for the field's response in a reduced basis): 3.8 min on 16 vCPUs (AMD EPYC).", "Together these used 1.7 vCPU-hours."]}}